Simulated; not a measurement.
{"formula": "ScTi2N3", "space_group": "Immm", "property": "electric field gradients and quadrupole couplings", "method": {"name": "r²SCAN", "program": "dft", "known_error": "In our tests on 74 crystals, 83 quadrupole couplings of various elements lay typically 10% from the measured ones, and within 25% four times in five, though small ones can be far off."}, "notes": ["The gradients are for atoms at rest. Vzz is the tensor's principal value of largest size. A coupling is the size of eQVzz/h, for the isotope's tabulated quadrupole moment Q (Stone, IAEA, INDC(NDS)-0833, 2021). A site's number counts its element's sites in the structure's order."], "caution": "Some of these results are doubtful; see the notes after them.", "values": {"sites": {"Sc": {"Vzz_1e21_V_per_m2": -1.54, "asymmetry": 0.14, "Vzz_axis": "along b (towards a neighbouring N)", "isotope": "45Sc", "quadrupole_coupling_size_MHz": 8.22, "highest_NQR_line_MHz": 1.76}, "Ti": {"Vzz_1e21_V_per_m2": 1.23, "asymmetry": 0.2, "isotope": "49Ti", "quadrupole_coupling_size_MHz": 7.33, "highest_NQR_line_MHz": 1.57}, "N1": {"Vzz_1e21_V_per_m2": -1.33, "asymmetry": 0.08, "isotope": "14N", "quadrupole_coupling_size_MHz": 0.659, "highest_NQR_line_MHz": 0.507}, "N2": {"Vzz_1e21_V_per_m2": 0.83, "asymmetry": 0.1, "isotope": "14N", "quadrupole_coupling_size_MHz": 0.409, "highest_NQR_line_MHz": 0.317}}}, "structure": {"cell": {"a": 3.044, "b": 4.321, "c": 9.139}, "sites": [["Sc", "2a", 0, 0, 0], ["Ti", "4i", 0, 0, 0.3344], ["N", "2d", 0.5, 0, 0.5], ["N", "4j", 0.5, 0, 0.1728]], "relaxed_in": "r²SCAN", "starting_structure": "a calculated one from the Alexandria database"}, "ground_state": {"method": "r²SCAN", "program": "dft", "energy_above_hull_meV_per_atom": 18, "magnetic_order": "none"}, "notes_on_the_results": {"notes": ["At Ti, N1 and N2, a coarser mesh of k-points may change the gradient by up to a quarter, or by 0.04 × 10²¹ V/m² where it is small."]}, "run_times": {"this_property": ["r²SCAN single point with electric field gradients (6 atoms, 6,561 k-points): 9 s on 16 vCPUs (AMD EPYC).", "r²SCAN single point with electric field gradients (6 atoms, 3,000 k-points): 17 s on 4 vCPUs (AMD EPYC).", "Together these used 3.5 vCPU-minutes."]}}